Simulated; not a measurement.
{"molecule": "WCp(CO)2", "what": "How dicarbonyl(cyclopentadienyl)tungsten ionises, takes up an electron and breaks into ions, in the gas", "formula": "C7H5O2W", "ligands": {"Cp": "cyclopentadienyl", "CO": "carbonyl"}, "about": "Each species is calculated as one molecule in vacuum, in its lowest form found. Molecules are chosen to fill series, and some have never been made.", "series": ["The ions of MCp(CO)2, in the gas", "The ions of WCp(CO)ₙ, in the gas", "Ions by the loss of Cp from MCp(CO)2, in the gas", "Ions by the loss of Cp from WCp(CO)ₙ, in the gas", "Ions by the loss of CO from MCp(CO)2, in the gas"], "method": {"program": "PySCF 2.15.1, with density fitting. Our own code converges most of its orbitals, by direct minimisation, moves the atoms, and does some of its sums in a faster order.", "structures": "Relaxed in ωB97X-D3(BJ) and def2-TZVP (def2-SVP on C and H past 12 atoms), with core potentials beyond Kr, and with diffuse s and p functions for an anion. Differences of its forces gave the harmonic vibrations. Hirshfeld's charges and spins rest on spherical, spin-restricted Hartree–Fock atoms in their ground configurations, with fractional fillings.", "search": "A neutral's shapes, conformers and spins were searched with the learned potential OrbMol-v2, and then with DFT. Each ion was relaxed in its likely spins, first in def2-SVP, from the neutral's structure, from forms that the potential proposed and, with up to 8 atoms, from stretched and bent ones. It's the lowest form that any start reached, even if its bonds changed. Other isomers weren't searched for, and may lie lower.", "energies": "Differences of single points on those structures, with all electrons and scalar relativity (X2C), in x2c-TZVPPall with diffuse s, p and d functions (on H, x2c-TZVPall with a diffuse s). Each electronic state is the lowest found in ωB97X-D3(BJ), and the other methods start from it. Open shells are unrestricted, and so is a singlet where that was found to lower it. The main method is ωB97M-V, whose VV10 term is added after convergence, and B2GP-PLYP is a double hybrid. Each species has the spin that is lowest in ωB97M-V, unless all three other functionals put another lower. PBE0, and r²SCAN more so, tend to spread a hole or an extra electron too widely, which makes such ions too stable. An anion counts only if it holds its electron, in ωB97M-V and at its own structure, since the energy of one that doesn't depends on the basis.", "shared_terms": "Every method's value includes the same spin–orbit shift, from two-component X2C with Boettger's screening, in a split-valence basis, with 30% exact and 70% non-collinear Slater exchange, whose spin part is scaled where a transition metal's spin would otherwise change. In tests that scaling itself lowered a state by up to 0.14 eV (2% of an ionisation energy), and which states had it isn't recorded. The shift can also miss much of a degenerate level's lowering, which matters most in small radicals of heavy metals. Adiabatic values and thresholds are for 0 K, with the same unscaled zero-point energies. Vertical ones have none. An affinity is positive where the anion lies below the neutral.", "neutrals_whose_search_was_refined_in_PBE0-D3(BJ)_in_dft": ["WCp(CO)2", "W(CO)2", "Cp", "CO"]}, "checks_against_measurements": ["On 24 measured vertical ionisation energies of transition metals' compounds (d⁰ and d¹⁰ halides and oxides, metallocenes and two carbonyls), ωB97M-V is off by a mean of 0.22 eV (2.3%), which passes the limit of 5% that was set beforehand, as do its trends. It had no case like this one, so this counts as unchecked.", "On 23 measured adiabatic ionisation energies of transition metals' compounds (small oxides, carbonyls, Cp compounds and three monofluorides), ωB97M-V is off by a mean of 0.22 eV (2.9%), which passes the limit of 5% that was set beforehand, as do its trends. It had no case like this one, so this counts as unchecked.", "On 36 measured adiabatic electron affinities of transition metals' compounds (mostly oxides and carbonyls, with only two halides), ωB97M-V is off by a mean of 0.20 eV (9.8%), which passes the limit of 12% that was set beforehand, as do its trends. Its mean signed error is -5.6%, and its largest is 0.82 eV. Its differences between related molecules are 32% off, and 71 of the 72 that are clearly not zero have the right sign. The other methods' mean errors are PBE0-D3(BJ) 9.5% on 36, r²SCAN-D4 10.7% on 36, B2GP-PLYP-D3(BJ) 18.5% on 36, CCSD(T) 4.9% on 30.", "On 14 measured vertical detachment energies (two thirds of them of metal halides' closed-shell anions), ωB97M-V is off by a mean of 0.13 eV (2.7%), but that is too few to judge. It gave no value for 1 more. Its mean signed error is -2.0%, and its largest is 0.22 eV. Its differences between related molecules are 17% off, and 5 of the 5 that are clearly not zero have the right sign. The other methods' mean errors are PBE0-D3(BJ) 11.1% on 14, r²SCAN-D4 15.0% on 14, B2GP-PLYP-D3(BJ) 5.4% on 14, CCSD(T) 1.2% on 14.", "On 16 measured thresholds of dissociative ionisation (of halomethanes, three hydrides and three carbonyls), ωB97M-V is off by a mean of 0.25 eV (2.1%), which passes the limit of 3% that was set beforehand, as do its trends. It had no case like this one, so this counts as unchecked.", "Vertical affinities and the other thresholds have no check of their own."], "check_of_the_search": "120 of these molecules, of up to 25 atoms, were drawn at random and calculated again from other starts, with twice the search. Of 63 main-group ones, 59 kept their ionisation energies and adiabatic affinity within 0.05 eV (about 0.5% of an ionisation energy), and in 1 a value changed by over 0.2 eV or only one search found the ion. Of 57 with a transition metal, 54 kept their ionisation energies and adiabatic affinity within 0.05 eV (about 0.5% of an ionisation energy), and in none a value changed by over 0.2 eV or only one search found the ion.", "check_in_a_second_code": "Psi4 1.11 repeated ωB97M-V's single points for 56 small molecules drawn at random, from its own first guess and with no search for the electronic state. Of 99 adiabatic ionisation energies and affinities, 88 agree within 0.02 eV (about 0.2% of an ionisation energy, or 1% of an affinity), and 9 differ by over 0.1 eV. In 8 of those Psi4's total energies are the higher, as they would be if it stopped in a higher state. The median difference is 0.3 meV. ", "doubts": ["Some of these results are doubtful; see the notes after them."], "ionisation": {"vertical_ionisation_energy": {"eV": {"ωB97M-V": 7.19, "PBE0-D3(BJ)": 7.25, "r²SCAN-D4": 7.25, "B2GP-PLYP-D3(BJ)": 7.13}, "agreement": "They agree on its sign, and span 0.12 eV (2% of ωB97M-V's).", "of_which_eV": {"spin–orbit": -0.05}}, "adiabatic_ionisation_energy": {"eV": {"ωB97M-V": 6.81, "PBE0-D3(BJ)": 6.92, "r²SCAN-D4": 6.96, "B2GP-PLYP-D3(BJ)": 6.77}, "agreement": "They agree on its sign, and span 0.19 eV (3% of ωB97M-V's).", "of_which_eV": {"zero-point": 0.01, "spin–orbit": -0.12}}, "the_ion's_relaxation_from_the_neutral's_structure_in_ωB97M-V_eV": -0.31, "the_orbital_that_is_emptied_in_ωB97M-V": {"percent_on": {"C 2p": 45, "W 5d": 31, "O 2p": 17, "beyond the free atoms' filled and partly filled shells": 6}, "rms_radius_Å": 2.1, "without_that_electron_it_is_a": "triplet"}}, "attachment": {"vertical_electron_affinity": {"eV": {"ωB97M-V": 1.29, "PBE0-D3(BJ)": 1.45, "r²SCAN-D4": 1.57, "B2GP-PLYP-D3(BJ)": 1.61}, "agreement": "They agree on its sign, and span 0.32 eV (25% of ωB97M-V's).", "of_which_eV": {"spin–orbit": 0.01}}, "adiabatic_electron_affinity": {"eV": {"ωB97M-V": 1.47, "PBE0-D3(BJ)": 1.65, "r²SCAN-D4": 1.81, "B2GP-PLYP-D3(BJ)": 1.82}, "agreement": "They agree on its sign, and span 0.35 eV (24% of ωB97M-V's).", "of_which_eV": {"zero-point": 0.04, "spin–orbit": 0.01}}, "anion's_vertical_detachment_energy": {"eV": {"ωB97M-V": 1.66, "PBE0-D3(BJ)": 1.81, "r²SCAN-D4": 1.91, "B2GP-PLYP-D3(BJ)": 1.97}, "agreement": "They agree on its sign, and span 0.31 eV (19% of ωB97M-V's).", "of_which_eV": {"spin–orbit": -0.01}}, "the_ion's_relaxation_from_the_neutral's_structure_in_ωB97M-V_eV": -0.14, "the_extra_electron's_orbital_in_the_relaxed_anion_in_ωB97M-V": {"percent_on": {"W 5d": 69, "C 2p": 18, "O 2p": 11}, "rms_radius_Å": 1.8, "without_that_electron_it_is_a": "quartet"}}, "breaking": {"a_threshold_is": "The least energy that an electron has to bring, for two parts at rest in their lowest forms. An ion can appear later than that, since no barrier or rate of breaking is calculated, and attachment happens only at the molecule's resonances, which aren't calculated either. A negative threshold means that the step gives out energy. To break a bond into neutrals or an ion pair, an electron usually has to excite the molecule first, which can take several eV more than the energy given. Only the breaks that are listed were calculated, and another, such as one within a ligand or the loss of H2 or HX, may need less.", "breaks": [{"parts": [{"species": "W(CO)2", "name": "dicarbonyltungsten", "spins": {"W(CO)2": "triplet", "W(CO)2⁺": "quartet", "W(CO)2⁻": "doublet"}, "in_ωB97M-V_eV": {"adiabatic ionisation energy": 7.09, "adiabatic electron affinity": 1.56}}, {"species": "Cp", "name": "cyclopentadienyl radical", "spins": {"Cp": "doublet", "Cp⁺": "triplet", "Cp⁻": "singlet"}, "in_ωB97M-V_eV": {"adiabatic ionisation energy": 8.32, "adiabatic electron affinity": 1.78}}], "thresholds": [{"bond dissociation energy at 0 K": "WCp(CO)2 → W(CO)2 + Cp", "eV": {"ωB97M-V": 5.05, "PBE0-D3(BJ)": 4.83, "r²SCAN-D4": 4.63, "B2GP-PLYP-D3(BJ)": 4.95}, "agreement": "They agree on its sign, and span 0.42 eV (8% of ωB97M-V's).", "of_which_eV": {"zero-point": -0.2, "spin–orbit": -0.01}}, {"dissociative ionisation": "e⁻ + WCp(CO)2 → W(CO)2⁺ + Cp + 2 e⁻", "eV": {"ωB97M-V": 12.15, "PBE0-D3(BJ)": 12.2, "r²SCAN-D4": 12.13, "B2GP-PLYP-D3(BJ)": 12.43}, "agreement": "They agree on its sign, and span 0.30 eV (2% of ωB97M-V's).", "of_which_eV": {"zero-point": -0.2, "spin–orbit": 0.01}, "dissociation_energy_of_WCp(CO)2⁺_into_these_in_ωB97M-V_eV": 5.34}, {"dissociative ionisation": "e⁻ + WCp(CO)2 → W(CO)2 + Cp⁺ + 2 e⁻", "eV": {"ωB97M-V": 13.37, "PBE0-D3(BJ)": 13.07, "r²SCAN-D4": 12.83, "B2GP-PLYP-D3(BJ)": 13.13}, "agreement": "They agree on its sign, and span 0.54 eV (4% of ωB97M-V's).", "of_which_eV": {"zero-point": -0.12, "spin–orbit": -0.01}, "dissociation_energy_of_WCp(CO)2⁺_into_these_in_ωB97M-V_eV": 6.56}, {"dissociative attachment": "e⁻ + WCp(CO)2 → W(CO)2⁻ + Cp", "eV": {"ωB97M-V": 3.49, "PBE0-D3(BJ)": 3.23, "r²SCAN-D4": 2.98, "B2GP-PLYP-D3(BJ)": 3.32}, "agreement": "They agree on its sign, and span 0.51 eV (15% of ωB97M-V's).", "of_which_eV": {"zero-point": -0.21, "spin–orbit": -0.04}, "dissociation_energy_of_WCp(CO)2⁻_into_these_in_ωB97M-V_eV": 4.96}, {"dissociative attachment": "e⁻ + WCp(CO)2 → W(CO)2 + Cp⁻", "eV": {"ωB97M-V": 3.27, "PBE0-D3(BJ)": 3.1, "r²SCAN-D4": 2.94, "B2GP-PLYP-D3(BJ)": 3.11}, "agreement": "They agree on its sign, and span 0.33 eV (10% of ωB97M-V's).", "of_which_eV": {"zero-point": -0.2, "spin–orbit": -0.01}, "dissociation_energy_of_WCp(CO)2⁻_into_these_in_ωB97M-V_eV": 4.74}, {"ion pair": "e⁻ + WCp(CO)2 → W(CO)2⁺ + Cp⁻ + e⁻", "eV": {"ωB97M-V": 10.36, "PBE0-D3(BJ)": 10.46, "r²SCAN-D4": 10.45, "B2GP-PLYP-D3(BJ)": 10.59}, "agreement": "They agree on its sign, and span 0.23 eV (2% of ωB97M-V's).", "of_which_eV": {"zero-point": -0.2, "spin–orbit": 0.01}}]}, {"parts": [{"species": "WCp(CO)", "name": "carbonyl(cyclopentadienyl)tungsten", "spins": {"WCp(CO)": "sextet", "WCp(CO)⁺": "triplet", "WCp(CO)⁻": "singlet"}, "in_ωB97M-V_eV": {"adiabatic ionisation energy": 6.49, "adiabatic electron affinity": 0.98}}, {"species": "CO", "name": "carbon monoxide", "spins": {"CO": "singlet", "CO⁺": "doublet"}, "in_ωB97M-V_eV": {"adiabatic ionisation energy": 14.21}, "notes": ["No form of CO⁻ was found that holds its electron and lies less than 1 eV above CO, in ωB97X-D3(BJ) and without zero-point energy."]}], "thresholds": [{"bond dissociation energy at 0 K": "WCp(CO)2 → WCp(CO) + CO", "eV": {"ωB97M-V": 2.35, "PBE0-D3(BJ)": 2.62, "r²SCAN-D4": 2.69, "B2GP-PLYP-D3(BJ)": 2.72}, "agreement": "They agree on its sign, and span 0.37 eV (16% of ωB97M-V's).", "of_which_eV": {"zero-point": -0.12, "spin–orbit": 0.04}}, {"dissociative ionisation": "e⁻ + WCp(CO)2 → WCp(CO)⁺ + CO + 2 e⁻", "eV": {"ωB97M-V": 8.84, "PBE0-D3(BJ)": 9.14, "r²SCAN-D4": 9.28, "B2GP-PLYP-D3(BJ)": 8.99}, "agreement": "They agree on its sign, and span 0.44 eV (5% of ωB97M-V's).", "of_which_eV": {"zero-point": -0.1, "spin–orbit": -0.02}, "dissociation_energy_of_WCp(CO)2⁺_into_these_in_ωB97M-V_eV": 2.03}, {"dissociative ionisation": "e⁻ + WCp(CO)2 → WCp(CO) + CO⁺ + 2 e⁻", "eV": {"ωB97M-V": 16.57, "PBE0-D3(BJ)": 16.6, "r²SCAN-D4": 16.52, "B2GP-PLYP-D3(BJ)": 16.75}, "agreement": "They agree on its sign, and span 0.23 eV (1% of ωB97M-V's).", "of_which_eV": {"zero-point": -0.12, "spin–orbit": 0.04}, "dissociation_energy_of_WCp(CO)2⁺_into_these_in_ωB97M-V_eV": 9.76}, {"dissociative attachment": "e⁻ + WCp(CO)2 → WCp(CO)⁻ + CO", "eV": {"ωB97M-V": 1.37, "PBE0-D3(BJ)": 1.57, "r²SCAN-D4": 1.56, "B2GP-PLYP-D3(BJ)": 1.28}, "agreement": "They agree on its sign, and span 0.29 eV (21% of ωB97M-V's).", "of_which_eV": {"zero-point": -0.15, "spin–orbit": -0.07}, "dissociation_energy_of_WCp(CO)2⁻_into_these_in_ωB97M-V_eV": 2.83}, {"ion pair": "e⁻ + WCp(CO)2 → WCp(CO)⁻ + CO⁺ + e⁻", "eV": {"ωB97M-V": 15.58, "PBE0-D3(BJ)": 15.55, "r²SCAN-D4": 15.4, "B2GP-PLYP-D3(BJ)": 15.31}, "agreement": "They agree on its sign, and span 0.27 eV (2% of ωB97M-V's).", "of_which_eV": {"zero-point": -0.15, "spin–orbit": -0.07}}]}], "notes": ["In ωB97M-V the lowest dissociative ionisation here is e⁻ + WCp(CO)2 → WCp(CO)⁺ + CO + 2 e⁻, at 8.84 eV. It's the lowest in the other methods too.", "In ωB97M-V the lowest dissociative attachment here is e⁻ + WCp(CO)2 → WCp(CO)⁻ + CO, at 1.37 eV. It's the lowest in the other methods too."]}, "structures": [{"species": "WCp(CO)2", "spin": "quartet", "⟨S²⟩_in_ωB97M-V": 3.76, "spins_relaxed": ["doublet", "quartet"], "electronic_energies_of_other_low_spins_over_this_one_eV": {"doublet": {"ωB97M-V": 0.08, "PBE0-D3(BJ)": 0.03, "r²SCAN-D4": -0.02, "B2GP-PLYP-D3(BJ)": -0.1}}, "in_ωB97X-D3(BJ)": {"parts": [{"part": "W", "count": 1, "Hirshfeld_charge_e": 0.19, "Hirshfeld_spin": 2.12}, {"part": "Cp", "count": 1, "distances_Å": {"W–C": [2.365, 2.365, 2.369, 2.389, 2.389]}, "Hirshfeld_charge_e": 0.04, "Hirshfeld_spin": 0.23}, {"part": "CO", "count": 2, "distances_Å": {"W–C": 1.993}, "Hirshfeld_charge_e": -0.12, "Hirshfeld_spin": 0.33}], "angles_degrees": {"C–W–C": [87], "C–W–Cp": [136]}, "zero_point_energy_eV": 2.777, "atoms_Å": "W 0.000 0.000 0.000; C 1.848 1.355 0.585; C 1.407 0.699 1.773; C 0.089 1.165 2.057; C -0.271 2.123 1.062; C 0.815 2.241 0.153; H 2.817 1.222 0.103; H 1.981 -0.012 2.366; H -0.527 0.861 2.903; H -1.212 2.671 1.010; H 0.853 2.894 -0.718; C 0.159 -1.986 -0.055; O 0.264 -3.136 -0.071; C -1.260 -0.158 -1.540; O -1.992 -0.229 -2.432"}}, {"species": "WCp(CO)2⁺", "spin": "singlet", "⟨S²⟩_in_ωB97M-V": 0.13, "spins_relaxed": ["singlet", "triplet", "quintet"], "electronic_energies_of_other_low_spins_over_this_one_eV": {"triplet": {"ωB97M-V": -0.01, "PBE0-D3(BJ)": 0.01, "r²SCAN-D4": 0.02, "B2GP-PLYP-D3(BJ)": 0.05}, "quintet": {"ωB97M-V": 0.29, "PBE0-D3(BJ)": 0.4, "r²SCAN-D4": 0.45, "B2GP-PLYP-D3(BJ)": 0.58}}, "starts_relaxed": {"by the learned potential": 66, "by DFT": 7}, "in_ωB97X-D3(BJ)": {"parts": [{"part": "W", "count": 1, "Hirshfeld_charge_e": 0.5, "Hirshfeld_spin": 0.0}, {"part": "Cp", "count": 1, "distances_Å": {"W–C": [2.199, 2.252, 2.253, 2.378, 2.379]}, "Hirshfeld_charge_e": 0.37, "Hirshfeld_spin": 0.0}, {"part": "CO", "count": 1, "distances_Å": {"W–C": 2.011}, "Hirshfeld_charge_e": 0.06, "Hirshfeld_spin": 0.07}, {"part": "CO", "count": 1, "distances_Å": {"W–C": 2.011}, "Hirshfeld_charge_e": 0.06, "Hirshfeld_spin": -0.07}], "angles_degrees": {"C–W–C": [78], "C–W–Cp": [118]}, "zero_point_energy_eV": 2.782, "atoms_Å": "W 0.000 0.000 0.000; C -0.071 -1.766 1.308; C 0.178 -2.246 -0.025; C 1.485 -1.812 -0.413; C 2.034 -1.052 0.642; C 1.079 -0.999 1.706; H -0.930 -2.010 1.932; H -0.478 -2.896 -0.604; H 1.967 -2.016 -1.371; H 3.014 -0.569 0.637; H 1.232 -0.532 2.679; C -0.936 1.171 1.341; O -1.458 1.766 2.158; C -1.921 -0.195 -0.563; O -3.009 -0.384 -0.838"}}, {"species": "WCp(CO)2⁻", "spin": "triplet", "⟨S²⟩_in_ωB97M-V": 2.01, "spins_relaxed": ["singlet", "triplet", "quintet"], "electronic_energies_of_other_low_spins_over_this_one_eV": {"singlet": {"ωB97M-V": 0.01, "PBE0-D3(BJ)": 0.01, "r²SCAN-D4": 0.07, "B2GP-PLYP-D3(BJ)": -0.2}}, "starts_relaxed": {"by the learned potential": 48, "by DFT": 5}, "in_ωB97X-D3(BJ)": {"parts": [{"part": "W", "count": 1, "Hirshfeld_charge_e": 0.04, "Hirshfeld_spin": 1.23}, {"part": "Cp", "count": 1, "distances_Å": {"W–C": [2.349, 2.355, 2.369, 2.378, 2.42]}, "Hirshfeld_charge_e": -0.32, "Hirshfeld_spin": 0.15}, {"part": "CO", "count": 1, "distances_Å": {"W–C": 1.97}, "Hirshfeld_charge_e": -0.35, "Hirshfeld_spin": 0.41}, {"part": "CO", "count": 1, "distances_Å": {"W–C": 1.937}, "Hirshfeld_charge_e": -0.37, "Hirshfeld_spin": 0.21}], "angles_degrees": {"C–W–C": [97], "C–W–Cp": [126, 138]}, "zero_point_energy_eV": 2.74, "atoms_Å": "W 0.000 0.000 0.000; C 1.808 1.446 0.501; C 1.411 0.891 1.753; C 0.064 1.291 1.996; C -0.361 2.137 0.922; C 0.725 2.235 -0.011; H 2.783 1.319 0.028; H 2.013 0.241 2.388; H -0.533 1.018 2.867; H -1.324 2.640 0.842; H 0.737 2.830 -0.923; C 0.241 -1.955 -0.015; O 0.410 -3.124 -0.004; C -1.295 0.074 -1.439; O -2.087 0.227 -2.304"}}], "notes_on_the_results": {"doubts": ["The methods disagree on the spin of WCp(CO)2: the doublet is lower in r²SCAN-D4 and B2GP-PLYP-D3(BJ), by up to 0.10 eV. The relaxed WCp(CO)2 is taken as the quartet in every method.", "The triplet of WCp(CO)2⁺ lies too close to its singlet to be sure of its spin.", "In the reference determinant of B2GP-PLYP-D3(BJ), WCp(CO)2⁺ is a mixture of spins (⟨S²⟩ is 0.60, against 0.00 for a pure singlet), which makes B2GP-PLYP-D3(BJ) less sure.", "The methods disagree on the spin of WCp(CO)2⁻: the singlet is lower in B2GP-PLYP-D3(BJ), by up to 0.20 eV. The relaxed WCp(CO)2⁻ is taken as the triplet in every method.", "The sextet of W(CO)2⁺ lies too close to its quartet to be sure of its spin.", "In ωB97M-V, W(CO)2⁻ is a mixture of spins (⟨S²⟩ is 1.28, against 0.75 for a pure doublet), and no energy is corrected for that.", "The methods disagree on the spin of WCp(CO): the doublet is lower in B2GP-PLYP-D3(BJ), by up to 0.29 eV. The relaxed WCp(CO) is taken as the sextet in every method.", "The methods disagree on the spin of WCp(CO)⁻: the triplet is lower in r²SCAN-D4, by up to 0.02 eV. The relaxed WCp(CO)⁻ is taken as the singlet in every method.", "The methods disagree on the spin of WCp(CO)⁻: the quintet is lower in ωB97M-V, by up to 0.07 eV. The relaxed WCp(CO)⁻ is taken as the singlet in every method.", "In ωB97M-V, WCp(CO)⁻ is a mixture of spins (⟨S²⟩ is 0.77, against 0.00 for a pure singlet), and no energy is corrected for that."]}, "run_times": ["ωB97X-D3(BJ) relaxations of a neutral species, with its vibrations, and its single points in four functionals and with spin–orbit coupling, and its ions at that structure, its Hartree–Fock orbitals and its dipole in small fields, in PySCF (15 atoms): 1,504 s on 16 vCPUs (AMD EPYC).", "search over the ions' shapes, conformers and spins, with the learned potential OrbMol-v2, 4 runs (5 to 15 atoms): 26 to 143 s each on 4 vCPUs (AMD EPYC).", "ωB97X-D3(BJ) relaxations of a cation, with its vibrations, and its single points in four functionals and with spin–orbit coupling, in PySCF (15 atoms): 2,147 s on 16 vCPUs (Intel Xeon).", "ωB97X-D3(BJ) relaxations of an anion, with its vibrations, and its single points in four functionals and with spin–orbit coupling, in PySCF (15 atoms): 2,820 s on 16 vCPUs (AMD EPYC).", "ωB97X-D3(BJ) relaxations of a neutral species, with its vibrations, and its single points in four functionals and with spin–orbit coupling, and its ions at that structure, its Hartree–Fock orbitals and its dipole in small fields, in PySCF, 3 runs (2 to 10 atoms): 21 to 1,325 s each on 4 vCPUs (AMD EPYC).", "ωB97X-D3(BJ) relaxations of a cation, with its vibrations, and its single points in four functionals and with spin–orbit coupling, in PySCF, 3 runs (2 to 10 atoms): 26 to 1,342 s each on 4 vCPUs (AMD EPYC).", "ωB97X-D3(BJ) relaxations of an anion, with its vibrations, and its single points in four functionals and with spin–orbit coupling, in PySCF, 2 runs (5 to 10 atoms): 441 to 1,804 s each on 4 vCPUs (AMD EPYC).", "search over shapes, conformers and spins, with the learned potential OrbMol-v2 (13 atoms): 120 s on 4 vCPUs (AMD EPYC).", "ωB97X-D3(BJ) relaxations of a neutral species, with its vibrations, and its single points in four functionals and with spin–orbit coupling, and its ions at that structure, its Hartree–Fock orbitals and its dipole in small fields, in PySCF (13 atoms): 2,792 s on 8 vCPUs (AMD EPYC).", "ωB97X-D3(BJ) relaxations of a cation, with its vibrations, and its single points in four functionals and with spin–orbit coupling, in PySCF (13 atoms): 1,746 s on 8 vCPUs (AMD EPYC).", "ωB97X-D3(BJ) relaxations of an anion, with its vibrations, and its single points in four functionals and with spin–orbit coupling, in PySCF (13 atoms): 2,667 s on 8 vCPUs (AMD EPYC).", "ωB97X-D3(BJ) relaxations of an anion, in PySCF (2 atoms): 14 s on 4 vCPUs (AMD EPYC)."]}